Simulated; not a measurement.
{"formula": "Sr10FeRu4O20", "space_group": "I4/m", "property": "band gap", "method": {"name": "HSE06, without phonons or spin–orbit coupling", "program": "dft", "known_error": "In our tests on 44 magnetic insulators of 3d metals, HSE06 missed the measured gap, mostly an edge of absorption, by 0.7 eV on average, and was usually too wide."}, "notes": ["Whether the gap is direct is left open, since the calculated cell is nearly 5 copies of a smaller one, whose bands it folds together.", "An atomic sphere holds only a third to three quarters of a 4d or 5d ion's spin.", "The remaining notes are on the crystal's structure and ground state.", "r²SCAN+U can choose the wrong magnetic order, or give one to a crystal that really has none."], "caution": "Some of these results are doubtful; see the notes after them.", "values": {"band_gap_eV": 0.3, "gap_type": null, "least_direct_gap_eV": null, "sizes_of_the_largest_moments_within_atomic_spheres_μB": {"Fe": 3.96, "Ru": 1.38, "O": 0.21}}, "structure": {"cell": {"a": 8.734, "c": 12.608}, "sites": [["Sr", "4e", 0, 0, 0.3545], ["Sr", "16i", 0.0991, 0.2964, 0.145], ["Fe", "2a", 0, 0, 0], ["Ru", "8h", 0.1988, 0.5999, 0], ["O", "4c", 0, 0.5, 0], ["O", "4e", 0, 0, 0.1612], ["O", "8h", 0.1, 0.7963, 0], ["O", "8h", 0.2996, 0.399, 0], ["O", "16i", 0.1011, 0.2988, 0.3391]], "relaxed_in": "r²SCAN+U (U = 2.5 eV on Fe)", "starting_structure": "a guess, made by putting other elements into another crystal's structure, and relaxing or resizing it with learned potentials"}, "ground_state": {"method": "r²SCAN+U", "program": "dft", "energy_above_hull_meV_per_atom": 0, "band_gap_eV": 0.0, "magnetic_order": "ferromagnetic", "kind_of_order_is_decided_in_this_method": false}, "notes_on_the_results": {"notes": ["Those differ slightly, which adds to the error of any difference between the runs, and can by itself fail a check.", "HSE06's state is the lower of two that were found with the d or f orbitals filled differently, by 2 meV per atom.", "HSE06 can hold up moments and open a false gap in a compound of a 4d or 5d metal that is really a metal, as many ruthenates and molybdates are.", "The remaining notes are on the crystal's structure and ground state.", "The magnetic order is undecided, since the lowest states are too close to rank with confidence.", "The crystal comes out as a metal with its U, which suits insulators: a U favours moments, and an order of charges or orbitals that would open a gap can be missed.", "The ground state leaves out spin–orbit coupling, which is strong on Ru, and can change or remove the moments, and with them the order and any gap."]}, "run_times": {"this_property": ["HSE06 single point with band energies, 42 runs (35 atoms, 3×3×3 k-mesh, spin-polarised): from 87 s (bands at 7 k-points) to 3.5 min (bands at 15 k-points) on 32 vCPUs (AMD EPYC), summing to 2.0 h.", "PBEsol+U single point, 4 runs (35 atoms, 2×2×2 k-mesh, spin-polarised): 18 to 32 s each on 4 vCPUs (AMD EPYC), summing to 91 s.", "PBEsol+U search for the lowest filling of the orbitals (35 atoms, 2×2×2 k-mesh, spin-polarised, light settings): 24 min on 4 vCPUs (AMD EPYC).", "PBEsol+U single point (35 atoms, 2×2×2 k-mesh, spin-polarised): 50 s on 4 vCPUs (AMD EPYC).", "PBEsol+U single point (35 atoms, 2×2×2 k-mesh, spin-polarised): 82 s on 16 vCPUs (AMD EPYC).", "Together these used 66 vCPU-hours."]}}